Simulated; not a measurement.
{"formula": "Ca2Au2Sn", "space_group": "P4/mbm", "property": "relaxed structure and formation energy", "method": {"name": "r²SCAN", "program": "dft", "known_error": "On alloys and other crystals with few anions or none in our tests, it missed measured formation enthalpies by 0.05 eV per atom and volumes by 1.5% on average. Its competing phases and elements may have used any of our builds. Put on one zero, their energies agreed within 0.13 meV per atom in nine of ten, but about one magnetic run in fifty ended in another state."}, "notes": ["A learned potential took the relaxation's first steps, and DFT finished it. No distortion of lower symmetry was looked for, except any that an order of spins or orbitals brings, so the crystal may be unstable against one.", "The values with spin–orbit coupling rest on a further run, with no atom moved. All the others leave it out.", "The hull is built from a list of measured and predicted phases of these elements, in the same method. Most of those were relaxed by a learned potential and then loosely by DFT, which in a few left the potential's cell as it was.", "In our tests the cohesive energies of 22 transition metals missed by 0.4 eV per atom on average, and a compound carries its elements' errors in proportion.", "The states at the Fermi level are averaged over about 0.1 eV.", "The formation energy is relative to fcc Ca, fcc Au and grey Sn.", "Our list of phases has no other structure of this formula, so none was compared.", "r²SCAN puts grey tin, the reference for Sn, about 0.1 eV per atom too far below white tin, the metal (against the real difference in Mehl et al., arXiv:2010.07168). So a metal's formation energy can be about 0.1 eV too high for each Sn atom, as our fit to measured intermetallics also finds, with a wide scatter. That changes its energy above the hull only where elemental Sn is a competing phase."], "structure": {"cell": {"a": 7.864, "c": 3.913}, "sites": [["Ca", "4g", 0.1743, 0.6743, 0], ["Au", "4h", 0.3741, 0.8741, 0.5], ["Sn", "2b", 0, 0, 0.5]], "relaxed_in": "r²SCAN", "before_relaxation": {"source": "a calculated one from the Alexandria database", "space_group": "P4/mbm", "cell": {"a": 7.988, "c": 3.878}, "sites": [["Ca", "4g", 0.1725, 0.6725, 0], ["Au", "4h", 0.3739, 0.8739, 0.5], ["Sn", "2b", 0, 0, 0.5]]}}, "values": {"formation_energy_eV_per_atom": -0.782, "energy_above_hull_meV_per_atom": 46, "cohesive_energy_eV_per_atom": 3.64, "band_gap_eV": 0.0, "states_at_fermi_level_per_eV_per_atom": 0.35, "unenhanced_sommerfeld_coefficient_mJ_per_K2_per_mol_of_atoms": 0.83, "density_g_per_cm3": 8.14, "volume_Å3_per_atom": 24.2, "magnetic_order": "none", "formation_energy_with_spin_orbit_eV_per_atom": -0.785, "band_gap_with_spin_orbit_eV": 0.0, "states_at_fermi_level_with_spin_orbit_per_eV_per_atom": 0.37, "dimensions_of_bonding": 3, "is_polar": false, "nearest_neighbours_Å": {"Au–Au": 2.8, "Ca–Au": 2.96, "Au–Sn": 3.1}, "neighbours": {"Ca": "6 Au (2 at 2.96 and 4 at 3.09 Å) and 4 Sn at 3.50 Å", "Au": "1 Au at 2.80 Å, 6 Ca (2 at 2.96 and 4 at 3.09 Å) and 2 Sn at 3.10 Å", "Sn": "4 Au at 3.10 Å and 8 Ca at 3.50 Å"}, "shortest_distances_of_other_pairs_Å": {"Ca–Ca": 3.88, "Sn–Sn": 3.91}, "lowest_mixture_of_other_formulas": [{"formula": "Ca3Au3Sn", "space_group": "Pnma", "share_of_atoms": 0.7, "formation_energy_eV_per_atom": -0.839, "structure_is_by_analogy": true}, {"formula": "CaAuSn", "space_group": "Pnma", "share_of_atoms": 0.3, "formation_energy_eV_per_atom": -0.802, "structure_is_from": "the Materials Project"}], "energy_above_that_mixture_meV_per_atom": 46}, "notes_on_the_results": {"notes": ["The relaxed crystal is itself among the listed phases, one built by analogy with a form of Ca₂Au₂Pb.", "No lower state came from starting with parallel or opposed spins."]}, "run_times": {"relaxation_and_ground_state": ["The learned potential PET-MAD, first guess at the structure, which DFT may not use (10 atoms): 18 s on 4 vCPUs (AMD EPYC).", "r²SCAN single point, 8 runs (10 atoms): from 6 s (160 k-points, light settings) to 31 s (400 k-points) on 4 vCPUs, summing to 1.8 min.", "r²SCAN single point, 3 runs (20 atoms, spin-polarised, light settings): from 10 s (96 k-points) to 10 s (80 k-points) on 16 vCPUs (AMD EPYC), summing to 30 s.", "r²SCAN relaxation (10 atoms, 160 k-points, 6 steps): 5 s on 16 vCPUs (AMD EPYC).", "r²SCAN single point with band energies (10 atoms, 180 k-points, bands at 118 k-points): 10 s on 16 vCPUs (AMD EPYC).", "r²SCAN single point with density of states (10 atoms, 108 k-points, 864-point k-mesh for the density of states): 38 s on 4 vCPUs (Intel Xeon).", "r²SCAN+SOC single point with density of states (10 atoms, 108 k-points, 864-point k-mesh for the density of states): 17 s on 16 vCPUs (AMD EPYC).", "Together these used 27 vCPU-minutes."]}}